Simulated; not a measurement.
{"formula": "C32H30N2O8", "space_group": "P1", "property": "electric field gradients and quadrupole couplings", "method": {"name": "r²SCAN+rVV10", "program": "dft", "known_error": "In our tests on 74 crystals, 83 quadrupole couplings of various elements lay typically 10% from the measured ones, and within 25% four times in five, though small ones can be far off."}, "notes": ["The gradients are for atoms at rest. Vzz is the tensor's principal value of largest size. A coupling is the size of eQVzz/h, for the isotope's tabulated quadrupole moment Q (Stone, IAEA, INDC(NDS)-0833, 2021). A site's number counts its element's sites in the structure's order.", "Our tests had no ²H, and no ¹⁴N in a molecule. Where water or a CH₃, NH₃ or NH₄ group turns, a measured coupling is an average, and can be far smaller.", "The remaining notes are on the crystal's structure and ground state.", "In a crystal of molecules, the gap in r²SCAN+rVV10 was typically 35 to 45% narrower than by G₀W₀ in our tests."], "caution": "Some of these results are doubtful; see the notes after them.", "values": {"sites": {"C1": {"Vzz_1e21_V_per_m2": 0.8, "asymmetry": 0.45}, "C2": {"Vzz_1e21_V_per_m2": -3.15, "asymmetry": 0.69}, "C3": {"Vzz_1e21_V_per_m2": 3.02, "asymmetry": 0.01}, "C4": {"Vzz_1e21_V_per_m2": -3.26, "asymmetry": 0.82}, "C5": {"Vzz_1e21_V_per_m2": 3.34, "asymmetry": 0.28}, "C6": {"Vzz_1e21_V_per_m2": 3.33, "asymmetry": 0.03}, "C7": {"Vzz_1e21_V_per_m2": 2.91, "asymmetry": 0.28}, "C8": {"Vzz_1e21_V_per_m2": 2.87, "asymmetry": 0.22}, "C9": {"Vzz_1e21_V_per_m2": -1.25, "asymmetry": 0.4}, "C10": {"Vzz_1e21_V_per_m2": 3.09, "asymmetry": 0.07}, "C11": {"Vzz_1e21_V_per_m2": -0.51, "asymmetry": 0.97}, "C12": {"Vzz_1e21_V_per_m2": 2.91, "asymmetry": 0.18}, "C13": {"Vzz_1e21_V_per_m2": -3.41, "asymmetry": 0.75}, "C14": {"Vzz_1e21_V_per_m2": -0.52, "asymmetry": 0.42}, "C15": {"Vzz_1e21_V_per_m2": -3.23, "asymmetry": 0.68}, "C16": {"Vzz_1e21_V_per_m2": 2.56, "asymmetry": 0.44}, "C17": {"Vzz_1e21_V_per_m2": 2.26, "asymmetry": 0.4}, "C18": {"Vzz_1e21_V_per_m2": 3.56, "asymmetry": 0.06}, "C19": {"Vzz_1e21_V_per_m2": 1.34, "asymmetry": 0.48}, "C20": {"Vzz_1e21_V_per_m2": -3.74, "asymmetry": 0.1}, "C21": {"Vzz_1e21_V_per_m2": 4.39, "asymmetry": 0.18}, "C22": {"Vzz_1e21_V_per_m2": 2.91, "asymmetry": 0.17}, "C23": {"Vzz_1e21_V_per_m2": 1.69, "asymmetry": 0.51}, "C24": {"Vzz_1e21_V_per_m2": 4.78, "asymmetry": 0.17}, "C25": {"Vzz_1e21_V_per_m2": 2.01, "asymmetry": 0.33}, "C26": {"Vzz_1e21_V_per_m2": 3.22, "asymmetry": 0.13}, "C27": {"Vzz_1e21_V_per_m2": 2.84, "asymmetry": 0.23}, "C28": {"Vzz_1e21_V_per_m2": 4.38, "asymmetry": 0.13}, "C29": {"Vzz_1e21_V_per_m2": -3.13, "asymmetry": 0.63}, "C30": {"Vzz_1e21_V_per_m2": 1.26, "asymmetry": 0.51}, "C31": {"Vzz_1e21_V_per_m2": 4.88, "asymmetry": 0.06}, "C32": {"Vzz_1e21_V_per_m2": 3.07, "asymmetry": 0.26}, "H1": {"Vzz_1e21_V_per_m2": 2.83, "asymmetry": 0.03, "isotope": "2H", "quadrupole_coupling_size_MHz": 0.196, "highest_NQR_line_MHz": 0.148}, "H2": {"Vzz_1e21_V_per_m2": 2.9, "asymmetry": 0.06, "isotope": "2H", "quadrupole_coupling_size_MHz": 0.201, "highest_NQR_line_MHz": 0.153}, "H3": {"Vzz_1e21_V_per_m2": 2.79, "asymmetry": 0.04, "isotope": "2H", "quadrupole_coupling_size_MHz": 0.193, "highest_NQR_line_MHz": 0.147}, "H4": {"Vzz_1e21_V_per_m2": 2.8, "asymmetry": 0.04, "isotope": "2H", "quadrupole_coupling_size_MHz": 0.194, "highest_NQR_line_MHz": 0.147}, "H5": {"Vzz_1e21_V_per_m2": 2.75, "asymmetry": 0.03, "isotope": "2H", "quadrupole_coupling_size_MHz": 0.19, "highest_NQR_line_MHz": 0.144}, "H6": {"Vzz_1e21_V_per_m2": 2.78, "asymmetry": 0.03, "isotope": "2H", "quadrupole_coupling_size_MHz": 0.192, "highest_NQR_line_MHz": 0.146}, "H7": {"Vzz_1e21_V_per_m2": 2.78, "asymmetry": 0.08, "isotope": "2H", "quadrupole_coupling_size_MHz": 0.192, "highest_NQR_line_MHz": 0.148}, "H8": {"Vzz_1e21_V_per_m2": 2.87, "asymmetry": 0.06, "isotope": "2H", "quadrupole_coupling_size_MHz": 0.198, "highest_NQR_line_MHz": 0.151}, "H9": {"Vzz_1e21_V_per_m2": 2.84, "asymmetry": 0.04, "isotope": "2H", "quadrupole_coupling_size_MHz": 0.197, "highest_NQR_line_MHz": 0.15}, "H10": {"Vzz_1e21_V_per_m2": 2.88, "asymmetry": 0.07, "isotope": "2H", "quadrupole_coupling_size_MHz": 0.199, "highest_NQR_line_MHz": 0.153}, "H11": {"Vzz_1e21_V_per_m2": 2.6, "asymmetry": 0.08, "isotope": "2H", "quadrupole_coupling_size_MHz": 0.18, "highest_NQR_line_MHz": 0.138}, "H12": {"Vzz_1e21_V_per_m2": 2.96, "asymmetry": 0.03, "isotope": "2H", "quadrupole_coupling_size_MHz": 0.205, "highest_NQR_line_MHz": 0.155}, "H13": {"Vzz_1e21_V_per_m2": 2.7, "asymmetry": 0.09, "isotope": "2H", "quadrupole_coupling_size_MHz": 0.187, "highest_NQR_line_MHz": 0.144}, "H14": {"Vzz_1e21_V_per_m2": 2.74, "asymmetry": 0.03, "isotope": "2H", "quadrupole_coupling_size_MHz": 0.19, "highest_NQR_line_MHz": 0.144}, "H15": {"Vzz_1e21_V_per_m2": 2.82, "asymmetry": 0.1, "isotope": "2H", "quadrupole_coupling_size_MHz": 0.195, "highest_NQR_line_MHz": 0.151}, "H16": {"Vzz_1e21_V_per_m2": 2.89, "asymmetry": 0.07, "isotope": "2H", "quadrupole_coupling_size_MHz": 0.199, "highest_NQR_line_MHz": 0.153}, "H17": {"Vzz_1e21_V_per_m2": 2.92, "asymmetry": 0.06, "isotope": "2H", "quadrupole_coupling_size_MHz": 0.202, "highest_NQR_line_MHz": 0.154}, "H18": {"Vzz_1e21_V_per_m2": 2.75, "asymmetry": 0.07, "isotope": "2H", "quadrupole_coupling_size_MHz": 0.19, "highest_NQR_line_MHz": 0.145}, "H19": {"Vzz_1e21_V_per_m2": 2.63, "asymmetry": 0.06, "isotope": "2H", "quadrupole_coupling_size_MHz": 0.182, "highest_NQR_line_MHz": 0.139}, "H20": {"Vzz_1e21_V_per_m2": 3.06, "asymmetry": 0.2, "isotope": "2H", "quadrupole_coupling_size_MHz": 0.212, "highest_NQR_line_MHz": 0.17}, "H21": {"Vzz_1e21_V_per_m2": 2.85, "asymmetry": 0.06, "isotope": "2H", "quadrupole_coupling_size_MHz": 0.197, "highest_NQR_line_MHz": 0.151}, "H22": {"Vzz_1e21_V_per_m2": 2.67, "asymmetry": 0.1, "isotope": "2H", "quadrupole_coupling_size_MHz": 0.184, "highest_NQR_line_MHz": 0.143}, "H23": {"Vzz_1e21_V_per_m2": 2.81, "asymmetry": 0.03, "isotope": "2H", "quadrupole_coupling_size_MHz": 0.194, "highest_NQR_line_MHz": 0.147}, "H24": {"Vzz_1e21_V_per_m2": 2.66, "asymmetry": 0.06, "isotope": "2H", "quadrupole_coupling_size_MHz": 0.184, "highest_NQR_line_MHz": 0.141}, "H25": {"Vzz_1e21_V_per_m2": 2.81, "asymmetry": 0.03, "isotope": "2H", "quadrupole_coupling_size_MHz": 0.194, "highest_NQR_line_MHz": 0.147}, "H26": {"Vzz_1e21_V_per_m2": 2.81, "asymmetry": 0.05, "isotope": "2H", "quadrupole_coupling_size_MHz": 0.194, "highest_NQR_line_MHz": 0.148}, "H27": {"Vzz_1e21_V_per_m2": 2.85, "asymmetry": 0.03, "isotope": "2H", "quadrupole_coupling_size_MHz": 0.197, "highest_NQR_line_MHz": 0.149}, "H28": {"Vzz_1e21_V_per_m2": 2.69, "asymmetry": 0.07, "isotope": "2H", "quadrupole_coupling_size_MHz": 0.186, "highest_NQR_line_MHz": 0.143}, "H29": {"Vzz_1e21_V_per_m2": 2.92, "asymmetry": 0.05, "isotope": "2H", "quadrupole_coupling_size_MHz": 0.202, "highest_NQR_line_MHz": 0.153}, "H30": {"Vzz_1e21_V_per_m2": 2.85, "asymmetry": 0.06, "isotope": "2H", "quadrupole_coupling_size_MHz": 0.197, "highest_NQR_line_MHz": 0.151}, "O1": {"Vzz_1e21_V_per_m2": 15.6, "asymmetry": 0.35, "isotope": "17O", "quadrupole_coupling_size_MHz": 9.68, "highest_NQR_line_MHz": 2.84}, "O2": {"Vzz_1e21_V_per_m2": -14.2, "asymmetry": 0.16, "isotope": "17O", "quadrupole_coupling_size_MHz": 8.81, "highest_NQR_line_MHz": 2.63}, "O3": {"Vzz_1e21_V_per_m2": 16.7, "asymmetry": 0.63, "isotope": "17O", "quadrupole_coupling_size_MHz": 10.4, "highest_NQR_line_MHz": 2.91}, "O4": {"Vzz_1e21_V_per_m2": -17.3, "asymmetry": 0.2, "isotope": "17O", "quadrupole_coupling_size_MHz": 10.7, "highest_NQR_line_MHz": 3.18}, "O5": {"Vzz_1e21_V_per_m2": 16.5, "asymmetry": 0.64, "isotope": "17O", "quadrupole_coupling_size_MHz": 10.2, "highest_NQR_line_MHz": 2.87}, "O6": {"Vzz_1e21_V_per_m2": -22.3, "asymmetry": 0.65, "isotope": "17O", "quadrupole_coupling_size_MHz": 13.8, "highest_NQR_line_MHz": 3.87}, "O7": {"Vzz_1e21_V_per_m2": -14.1, "asymmetry": 0.35, "isotope": "17O", "quadrupole_coupling_size_MHz": 8.73, "highest_NQR_line_MHz": 2.56}, "O8": {"Vzz_1e21_V_per_m2": -22.3, "asymmetry": 0.66, "isotope": "17O", "quadrupole_coupling_size_MHz": 13.8, "highest_NQR_line_MHz": 3.87}, "N1": {"Vzz_1e21_V_per_m2": -5.77, "asymmetry": 0.4, "Vzz_axis": "at 85° to the line to its nearest atom, an H", "isotope": "14N", "quadrupole_coupling_size_MHz": 2.85, "highest_NQR_line_MHz": 2.43}, "N2": {"Vzz_1e21_V_per_m2": -2.57, "asymmetry": 0.01, "Vzz_axis": "at 62° to its shortest bond (to O)", "isotope": "14N", "quadrupole_coupling_size_MHz": 1.27, "highest_NQR_line_MHz": 0.954}}}, "structure": {"cell": {"a": 7.213, "b": 8.083, "c": 13, "alpha": 99.04, "beta": 100.08, "gamma": 110.02}, "sites": [["C", "1a", 0, 0, 0], ["C", "1a", -0.0042, 0.2483, 0.3503], ["C", "1a", 0.0058, 0.9895, 0.4124], ["C", "1a", 0.0628, 0.24, 0.7886], ["C", "1a", 0.0703, 0.3563, 0.4537], ["C", "1a", 0.0795, 0.0956, 0.5174], ["C", "1a", 0.1148, 0.28, 0.5393], ["C", "1a", 0.1522, 0.6042, 0.969], ["C", "1a", 0.2019, 0.403, 0.6529], ["C", "1a", 0.2106, 0.5504, 0.0617], ["C", "1a", 0.2302, 0.3029, 0.7388], ["C", "1a", 0.2933, 0.6735, 0.9109], ["C", "1a", 0.3874, 0.7198, 0.6348], ["C", "1a", 0.4012, 0.5553, 0.66], ["C", "1a", 0.4105, 0.2818, 0.7668], ["C", "1a", 0.4108, 0.5646, 0.0968], ["C", "1a", 0.4384, 0.0491, 0.2067], ["C", "1a", 0.4487, 0.9454, 0.28], ["C", "1a", 0.4625, 0.1687, 0.8386], ["C", "1a", 0.4713, 0.2321, 0.2429], ["C", "1a", 0.4723, 0.5065, 0.1968], ["C", "1a", 0.4929, 0.6872, 0.9453], ["C", "1a", 0.495, 0.0195, 0.3905], ["C", "1a", 0.5067, 0.9008, 0.4638], ["C", "1a", 0.5164, 0.3094, 0.3531], ["C", "1a", 0.5287, 0.2023, 0.4256], ["C", "1a", 0.5515, 0.633, 0.0379], ["C", "1a", 0.5566, 0.9834, 0.5835], ["C", "1a", 0.5778, 0.5278, 0.6877], ["C", "1a", 0.7867, 0.6425, 0.6822], ["C", "1a", 0.9291, 0.0905, 0.9175], ["C", "1a", 0.9637, 0.0652, 0.3271], ["H", "1a", 0.0304, 0.8848, 0.9621], ["H", "1a", -0.0046, 0.59, 0.9416], ["H", "1a", 0.0936, 0.4982, 0.467], ["H", "1a", 0.1106, 0.0323, 0.5826], ["H", "1a", 0.0927, 0.464, 0.6672], ["H", "1a", 0.1389, 0.0961, 0.0572], ["H", "1a", 0.1007, 0.4978, 0.1075], ["H", "1a", 0.2475, 0.7145, 0.8381], ["H", "1a", 0.3428, 0.0344, 0.8193], ["H", "1a", 0.4058, 0.9927, 0.1212], ["H", "1a", 0.3729, 0.5142, 0.2504], ["H", "1a", 0.4208, 0.8038, 0.2534], ["H", "1a", 0.4412, 0.0349, 0.6012], ["H", "1a", 0.4788, 0.2303, 0.9226], ["H", "1a", 0.5413, 0.4502, 0.3824], ["H", "1a", 0.5644, 0.2641, 0.5106], ["H", "1a", 0.6021, 0.7387, 0.8991], ["H", "1a", 0.6052, 0.1573, 0.8302], ["H", "1a", 0.6297, 0.5906, 0.2408], ["H", "1a", 0.7, 0.3546, 0.7452], ["H", "1a", 0.7073, 0.6436, 0.0652], ["H", "1a", 0.705, 0.0946, 0.6094], ["H", "1a", 0.7845, 0.6824, 0.606], ["H", "1a", 0.7905, -0.0004, 0.8571], ["H", "1a", 0.8523, 0.7676, 0.7453], ["H", "1a", 0.8871, 0.5686, 0.6922], ["H", "1a", 0.8844, 0.9536, 0.0441], ["H", "1a", 0.9026, 0.2085, 0.9545], ["H", "1a", 0.9065, 0.9865, 0.2449], ["H", "1a", 0.9831, 0.8473, 0.3977], ["O", "1a", 0.0906, 0.1493, 0.8634], ["O", "1a", 0.2277, 0.7429, 0.6117], ["O", "1a", 0.4554, 0.3221, 0.165], ["O", "1a", 0.4791, 0.7415, 0.4326], ["O", "1a", 0.5697, 0.8528, 0.6425], ["O", "1a", 0.8946, 0.2383, 0.1699], ["O", "1a", 0.9059, 0.2696, 0.7655], ["O", "1a", 0.9682, 0.491, 0.2838], ["N", "1a", 0.5693, 0.3779, 0.7275], ["N", "1a", 0.9494, 0.3317, 0.2621]], "relaxed_in": "r²SCAN+rVV10", "starting_structure": "a measured one from the Crystallography Open Database"}, "ground_state": {"method": "r²SCAN+rVV10", "program": "dft", "energy_above_hull_meV_per_atom": 245, "magnetic_order": "none"}, "notes_on_the_results": {"notes": ["By Löwdin's projections, N1's p orbital along the axis of Vzz holds 1.56 electrons, and the two across it 1.24 each on average; N2's p orbital along the axis of Vzz holds 1.13 electrons, and the two across it 1.06 each on average. These counts move charge from anions to cations, so they compare only between sites with like neighbours, and to about 0.03 electron. In our tests such counts followed large changes of a gradient, but not always those of about 10%.", "Where the asymmetry is near 1, Vzz's sign and axis say little.", "The remaining notes are on the crystal's structure and ground state.", "Its volume ends 6% smaller than in the measured structure from which it began. The calculation leaves out thermal and zero-point expansion."]}, "run_times": {"this_property": ["r²SCAN+rVV10 single point with electric field gradients (72 atoms, 75 k-points): 43 s on 16 vCPUs (AMD EPYC).", "r²SCAN+rVV10 single point (72 atoms, 75 k-points): 93 s on 16 vCPUs (AMD EPYC).", "Together these used 36 vCPU-minutes."]}}